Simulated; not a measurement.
{"formula": "Ba3CaRh2O9", "space_group": "P-3m1", "property": "magnetic ordering temperature, exchange couplings and magnons", "method": {"name": "r²SCAN linear response, with a classical Monte Carlo", "program": "The DFT code and UppASD 6.0.2"}, "notes": ["These values belong to the calculated collinear order, which may well not be the real one, and another order would have others.", "The spins are turned slightly, with all the electrons free to relax, and the energy is mapped on E = −Σ J e·e over pairs of unit vectors, so a positive J favours parallel spins.", "The Curie–Weiss temperature is much rougher than an ordering temperature, and can have the wrong sign where couplings compete.", "A coupling's neighbours are the number of such pairs that an atom of its first site has, on average.", "An element's sites are numbered as they come in the structure.", "The remaining notes are on the crystal's structure and ground state.", "Without a U, r²SCAN can turn an insulating oxide or halide with moments into a metal.", "r²SCAN can give a metal moments that are too large, or that the real one lacks, and can choose the wrong order."], "caution": "Some of these results are doubtful; see the notes after them.", "values": {"curie_temperature_K": 249, "mean_field_temperature_K": 565, "curie_weiss_temperature_K": 565, "model_keeps_the_order": true, "magnon_bandwidth_meV": 293, "spin_wave_stiffness_meV_Å2": 170, "exchange_stiffness_pJ_per_m": 1.3, "mean_spins_with_what_they_induce_μB": {"Rh": 2.0}, "chief_couplings": [{"pair": "Rh–Rh", "distance_Å": 4.06, "neighbours": 3, "J_meV": 49.6}, {"pair": "Rh–Rh", "distance_Å": 5.91, "neighbours": 3, "J_meV": 1.8}, {"pair": "Rh–Rh", "distance_Å": 7.08, "neighbours": 3, "J_meV": -2.1}]}, "structure": {"cell": {"a": 5.802, "c": 7.157}, "sites": [["Ba", "1a", 0, 0, 0], ["Ba", "2d", "1/3", "2/3", 0.3309], ["Ca", "1b", 0, 0, 0.5], ["Rh", "2d", "1/3", "2/3", 0.8403], ["O", "3e", 0.5, 0, 0], ["O", "6i", 0.179, 0.821, 0.686]], "relaxed_in": "r²SCAN", "starting_structure": "a calculated one from the Alexandria database"}, "ground_state": {"method": "r²SCAN", "program": "dft", "energy_above_hull_meV_per_atom": 9, "magnetic_order": "ferromagnetic", "kind_of_order_is_decided_in_this_method": false}, "notes_on_the_results": {"notes": ["An oxide or a halide without a gap is often a false metal, whose couplings can be far from the real crystal's.", "In this calculation it is a metal. The moments on O1 (0.27 μB) and O2 (0.15 μB) count as induced, and not as spins. Induced moments are by Hirshfeld's partitioning.", "All of one atom's couplings add up to: Rh +146 meV. The model fades them out between 12 and 24 Å, and each sum is of the faded ones, though the chief couplings are given whole.", "In the model this order is stable against every small turn, so no spiral, canting or other order lies lower.", "The magnons are from linear spin-wave theory without anisotropy. Their stiffness is the geometric mean of three principal values that run from 40 to 350 meV Å². The higher magnons would be broadened by the electrons' spin flips.", "The response is on a k-mesh of 525 points, with a smearing of 0.1 eV.", "A metal's distant couplings converge slowly. In our test on 142 metals of up to 16 atoms, by the force theorem, a k-mesh 1.5 times as fine, with the couplings faded out by 36 Å, changed the mean-field temperature by a median 1%. It changed those stiffnesses and magnon speeds that we would give as values by a median 3%, and one in ten by over 14%, and it reversed the order's stability against small turns in 9 of the metals.", "The remaining notes are on the crystal's structure and ground state.", "The crystal lies 9 meV per atom above another structure of this formula, one built by analogy with a form of Ba₃CaIr₂O₉, in space group C2/c.", "The magnetic order is undecided, since the lowest states are too close to rank with confidence.", "The Rh ions lie on a symmetry axis and, by a rough count from the net moment, may have their d level partly filled, and no run started from a Jahn–Teller distortion that alternates from ion to ion. So r²SCAN could have missed a gap that needs such a distortion, or an order of the orbitals or charges.", "The ground state leaves out spin–orbit coupling, which is strong on Rh, and can change or remove the moments, and with them the order and any gap."]}, "run_times": {"this_property": ["r²SCAN single point (15 atoms, 100 k-points, spin-polarised, light settings): 19 s on 4 vCPUs (Intel Xeon).", "r²SCAN single point with exchange couplings (15 atoms, 525 k-points, spin-polarised): 5.2 min on 8 vCPUs (Intel Xeon).", "UppASD, classical Heisenberg Monte Carlo temperature scan with the model's ground state and spin waves (2 spins and 552 couplings per cell, supercells of some thousands of spins): 2.8 min on 2 vCPUs (AMD EPYC).", "Together these used 49 vCPU-minutes."]}}